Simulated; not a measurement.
{"formula": "SmRh3Si2", "space_group": "P6/mmm", "property": "plasma frequency and Fermi velocity", "method": {"name": "r²SCAN", "program": "Our DFT code and BoltzTraP2 26.3.1", "known_error": "In our tests on 28 metals, its plasma frequencies missed the measured ones by 13% in the median and were mostly too high, most of all in the magnets Fe and FeSn, at 1.7 and 2.6 times the measured."}, "notes": ["BoltzTraP2 interpolated the bands from 2808 irreducible k-points. The sums over the Fermi surface are at 300 K, without spin–orbit coupling. The plasma frequency is Drude's, unscreened. All electrons are taken to have one mean free path λ, which isn't calculated. Correlations that make electrons heavier are left out.", "The remaining notes are on the crystal's structure and ground state.", "A real form can lie above another if it is made at high pressure or temperature. DFT can also misrank two forms, as r²SCAN puts rutile above anatase, and hcp Co above bcc.", "Sm is calculated as trivalent, with its 4f electrons held in the core, so their moment and levels are left out. Its PAW file is pslibrary's, regenerated with an added f projector that was set by agreement with VASP."], "structure": {"cell": {"a": 5.536, "c": 3.639}, "sites": [["Sm", "1a", 0, 0, 0], ["Rh", "3g", 0.5, 0, 0.5], ["Si", "2c", "1/3", "2/3", 0]], "relaxed_in": "r²SCAN", "starting_structure": "a calculated one from the Materials Project"}, "values": {"plasma_frequency_eV": 5.02, "rms_fermi_velocity_1e5_m_per_s": 8.24, "resistivity_times_mean_free_path_1e-16_ohm_m2": 16.8, "lowest_plasma_frequency_eV": 2.9, "highest_plasma_frequency_eV": 7.67, "resistivity_times_mean_free_path_along_best_axis_1e-16_ohm_m2": 7.85, "resistivity_times_mean_free_path_along_worst_axis_1e-16_ohm_m2": 39.0}, "ground_state": {"method": "r²SCAN", "program": "our DFT code", "energy_above_hull_meV_per_atom": 45, "magnetic_order_without_4f_moments": "none"}, "notes_on_the_results": {"notes": ["The plasma frequency is 2.90 eV in the ab plane and 7.67 along c, with a root mean square of 5.02. On their own k-mesh, these sums have 0.23 states per eV and atom at the Fermi level.", "The resistivity times λ is 39.0 × 10⁻¹⁶ Ω m² in the ab plane and 7.85 along c, with a harmonic mean of 16.8.", "The remaining notes are on the crystal's structure and ground state.", "The crystal lies 45 meV per atom above another structure of this formula, one built by analogy with a form of CeRh₃Si₂, in space group Imma."]}, "run_times": {"this_property": ["Our DFT code, r²SCAN single point with band energies, 6 runs (6 atoms, 539 k-points): from 10 s (bands at 84 k-points) to 20 s (bands at 320 k-points) on 4 vCPUs (AMD EPYC), summing to 94 s.", "Our DFT code, r²SCAN single point with band energies, 4 runs (6 atoms, 539 k-points): from 9 s (bands at 1,159 k-points) to 18 s (bands at 1,404 k-points) on 16 vCPUs (AMD EPYC), summing to 48 s.", "BoltzTraP2, band interpolation and Boltzmann transport, 5 runs (6 atoms, 5 bands): from 7 s (190 irreducible k-points) to 68 s (2,808 irreducible k-points) on 4 vCPUs (Intel Xeon), summing to 1.8 min.", "Together these used 26 vCPU-minutes."]}}